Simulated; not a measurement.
{"film": "amorphous In–Sn oxide (In:Sn = 5:1)", "defect": "a proton", "series": "Protons in whole cells of amorphous oxides, from film to film", "method": "Plane-wave PAW DFT in our DFT code, at the one k-point (¼, ¼, ¼) and at the film's own fixed lattice. r²SCAN found the structures, with the middle of a smooth cutoff at 330 eV in the searches and then at 540 eV. HSE06, DD-PBE0 and HISS are single points at those structures, at 510 eV. DD-PBE0 has 1/ε∞ = 0.242 of exact exchange, by the film's calculated ε∞, and HISS is a double range-separated hybrid. An even number of electrons was relaxed without spin, and then tested for a lower magnetic state in r²SCAN, but not in the hybrids. \"HSE06, relaxed\" has each structure converged again in HSE06. The search alone was at the k-point (½, ½, ½). A site is named by the metals about its O in the perfect film. The proton was relaxed from three starts on every O, and from more on the lower ones, with no anneal of the film. The hydride was relaxed in holes throughout the cell, and again about the lowest. A minimum or a hop wasn't kept if its atoms that move over 0.5 Å are 20 or more, and form a chain across the cell, and so join their own images. A glass can relax for good when it's disturbed. So at low or limiting minima the defect was undone and the film relaxed, and any gain of over 0.05 eV was added back there, and at each minimum that is nearer to that film than to the first. That test can miss a gain, so a low site may still owe some of its depth to one. It can also find a gain that a form hadn't taken, which puts that form too high. At −1, H was also searched throughout the cell as a hydroxyl beside two electrons that metals trap, mostly by drawing two metals together as the O between them made way, or by making room for a lone pair on any Sn, Sb or Ge. That search was at (¼, ¼, ¼), and passed over any form whose undoing left the glass itself lower. Each such form has its own correction for images. It had no hops, so how fast it arises is unknown. Hops between those minima were then tried in rounds, the likeliest to carry the flow first, by nudged elastic bands or from guessed saddles, and each saddle was converged and relaxed down both sides. It gets the lesser of their gains, and lies no lower than either. A converged elastic band also joins its own ends, at its top, and a low one that failed to was run longer, with twice the images. A band can step over a narrow saddle or a gain, or pass through a minimum or a hop that spans the cell, and so may join its ends too low. The search paired only minima whose O lie within 3.5 Å in the perfect film, and tried at most two hops between two O. But the film can shift two O together, so a last stage also allowed pairs whose O lie further apart, and any hop that was guessed to be low. It tried those that were likely to lower the way across, in up to six rounds. The long-range barrier is the top of the lowest way that was found from a site to its own periodic image, over the cell's lowest site, without the zero-point energy. The diffusivity D is that of one defect in equilibrium on the whole periodic network, as the mean of three axes. The search aims at the lowest way in any direction, so D is often that of one channel, which repeats from cell to cell. Rates are from harmonic transition-state theory with quantum modes and no thermal expansion, times Skodje and Truhlar's tunnelling factor for a parabolic barrier. A prefactor is one saddle's rate divided by exp(−barrier/kT), so it includes the zero-point energy, which the barrier leaves out. Every method's rate has r²SCAN's prefactor, in which any other mode within 15 cm⁻¹ of zero counts as 15. The modes are the whole cell's, at the search's settings. A site's share of the time includes its vibrations' free energy, and a rate from the lowest site counts only for that site's share. Only the sites and saddles that matter most were converged at 540 eV, and have their own hybrids and modes. The rest keep the search's energies, moved as those moved on average, though a hybrid can reorder them by a few tenths of an eV. A step's free energy is never taken as lower than that of either end. Where unconverged minima more than halved D in that way, the weightiest were converged too. A missed hop would make D too low, and a missed deeper site too high. A real film also has rarer and deeper sites than one cell, and other defects that trap, so fewer defects should move more slowly there. A formation energy has the Fermi level at the same method's conduction edge, with the atoms at rest, counts O from ½O₂ and H from ½H₂, and has Kumagai and Oba's correction for a charge's images, as the mean over the cell's converged structures at that charge. The level is the Fermi level at which the lowest forms that were found at the two charges tie, wherever they lie in the cell. It's counted from that edge, so one in the gap is negative. D at the edge is for the Fermi level at the conduction edge, if the proton freely becomes the cell's lowest hydride or, where that was searched, its lowest hydroxyl beside two trapped electrons, which are assumed not to move. It counts H's own three modes in each. A hydride can in fact hop, which may raise it by several decades where the (+1/−1) level is in the gap, while a lower form at −1 would lower it. A metal counts as bonded to O and to H within 2.65 and 2.45 Å for In and 2.6 and 2.35 Å for Sn. A bond to O is broken or made if it passes that by 0.15 Å on both sides.", "film's_making": "The film is modelled by 6 cubic and periodic cells of 155 atoms, with no surface and no hydrogen of their own. They're fully oxidised (In at +3, Sn at +4), so no cation dopes them, and they have no carriers. A learned potential cooled each from a melt, at 30 K/ps from 1,900 to 700 K, at no pressure. Its cations began mixed at random, and cells so small can't show whether they would separate. 3 more of this film's cells were dropped for beginning to crystallise. r²SCAN relaxed the cells to zero pressure, though a cube keeps a shear stress, mostly of 1 to 2 GPa, and aged them: it put a vacancy (neutral, and +2) or a proton at each O, or a hydride beside each metal atom, relaxed, undid that and relaxed again, and kept forms that were over 0.04 eV lower with no O–O or metal–metal bond. A wider search can still find lower ones. A sputtered or ALD film isn't made so, and its structure may differ.", "known_errors": "The following tests are of the same methods in amorphous In–Ga–Zn oxides, and not in this film. In six cells of different compositions, r²SCAN's search went on with more starts at every O and about 70% more hops, but within its limits on which minima it pairs. That moved the barrier by at most 0.04 eV (3%), and D at 300 °C by at most 0.4 of a decade. An anneal by a learned potential, of 32 ps at up to 900 K, then led to a deeper site in two, by 0.12 and 0.18 eV (9 and 15% of the barrier, and about a decade in D), or in all six, by up to 0.5, if changes that span the cell count. In 14 cells the lowest site and the two weightiest saddles were converged again in a cell eight times as large, in r²SCAN at the lower cutoff and with no new search. The heights of 27 saddles moved by 0.12 eV (root mean square; 9% of the mean barrier), and by up to 0.3, while 1 didn't converge. None of those cells was of lowered density. Some of a site's depth in a hybrid may be a gain of the film's that r²SCAN lacks. The remaining tests were of single hops in such films. At the full cutoff and with opposite finite differences, 12 hops' r²SCAN prefactors moved by 0.08 of a decade (root mean square; 20%), but the harmonic approximation itself wasn't tested. At the same structures, 31 r²SCAN barriers differed in VASP by 0.05 eV (root mean square; 6%). Against the RPA at the same structures, 36 barriers of defects with H were on average 12% lower in r²SCAN, and 7 to 8% in HSE06 and DD-PBE0, while HISS's scattered by 12%. For 24 of bare vacancies, the root mean square difference was 5% in HSE06 and DD-PBE0, 10% in r²SCAN and 14% in HISS.", "lab_check": "Nothing that this method gives for defects in this film has been checked against measurements. Against six measured amorphous oxides with Sn or Mg, HSE06's gaps were on average 31% too narrow, and HISS's and DD-PBE0's 12 and 15% off (root mean squares). What follows is of the same method in oxides of In, Ga and Zn alone. For H⁺ in crystalline In₂O₃, HSE06's diffusivity at 450 °C was 6 times the measured one, within our bar of 30 times, but its activation energy was 44% (0.21 eV) too high, which misses our bar of 25%. In amorphous InGaZnO₄, HSE06's diffusivity (a geometric mean of eight cells) was off from four measured ones by a factor of 12 (from the logarithms' root mean square), within the bar of 30, being about 12 times too low at 100 °C and 19 times too high at 400. Its activation energy was 54% (0.44 eV) over the slope through those four, which misses the bar of 25%, and the other methods' were 46 to 68% over. The search was widened after the first comparison, in which HSE06 had a factor of 14 and 61%. The four are from one study, by way of a later paper's figure, of films rich in H whose ratio we took to be 1:1:1, and don't lie on one line: deuterium's slope up to 200 °C is 0.89 eV, and H's from 300 °C is 1.29. In crystalline ZnO, where we set no bar as measured slopes disagree, HSE06's diffusivity at 300 °C was about 85 times two measured ones, which traps may lower. Models of films' anneals and transistors' drift that were built on like calculations have missed their tests against measurements.", "cell": {"name": "cell 6", "atoms": "In50 Sn10 O95", "side_Å": 12.69, "film's_density_g/cm³": 6.92, "defects_per_cm³": "5e+20"}, "search": "426 relaxations and 365 tried hops (5 of them in the last stage) gave 259 minima and 286 saddles that were kept. Of those, 3 sites and 17 tops were converged at 540 eV and kept, which in r²SCAN at 300 °C have 98% of the defect's time and 96% of the resistance. The main ones are given.", "lowest_sites": [{"site": "O 135 (In4)", "hydrogen": [{"nearest_O_Å": 1.021, "next_O_Å": 1.51, "between_those_O_Å": 2.52, "nearest_O's_metals": "In at 2.12 Å (6 O), In at 2.19 Å (5 O), In at 2.63 Å (6 O)", "Bader_charge_e": 0.63}], "film's_change": {"furthest_move": "O by 0.48 Å", "bonds_broken": "1 In–O", "bonds_made": "1 In–O"}, "over_the_lowest_eV": {"r²SCAN": 0.0, "HSE06": 0.0, "DD-PBE0": 0.0, "HISS": 0.0, "HSE06, relaxed": 0.0}, "share_of_the_defect's_time_in_r²SCAN": {"100 °C": "100%", "400 °C": "90%"}}, {"site": "O 84 (In3)", "hydrogen": [{"nearest_O_Å": 0.993, "next_O_Å": 1.77, "between_those_O_Å": 2.73, "nearest_O's_metals": "In at 2.11 Å (5 O), In at 2.35 Å (6 O), In at 2.43 Å (6 O)", "Bader_charge_e": 0.6}], "film's_change": {"furthest_move": "O by 0.41 Å"}, "over_the_lowest_eV": {"r²SCAN": 0.24, "HSE06": 0.33, "DD-PBE0": 0.32, "HISS": 0.44, "HSE06, relaxed": 0.31}, "share_of_the_defect's_time_in_r²SCAN": {"100 °C": "0%", "400 °C": "4%"}}], "lowest_way_across_in_r²SCAN": {"steps": 10, "sites": "O 149 (In3), O 125 (In3), O 61 (In3), O 122 (In3), O 135 (In4), O 149 (In3)"}, "limiting_steps": [{"step": "the proton moves to another O", "top": "a saddle", "sites": ["In4", "In3"], "H_moves_Å": 2.67, "film's_change": {"furthest_move": "In by 0.51 Å", "move_over_0.5_Å": "1 In", "bonds_broken": "2 In–O", "bonds_made": "2 In–O"}, "hydrogen": [{"nearest_O_Å": 1.131, "next_O_Å": 1.27, "between_those_O_Å": 2.4, "nearest_O's_metals": "In at 2.06 Å (5 O), In at 2.19 Å (6 O), In at 2.35 Å (7 O)", "Bader_charge_e": 0.6}], "atoms_within_3.5_Å_of_the_moving_H_xyz": "H 0.00 0.00 0.00; O -0.41 -0.14 -1.05; O 0.54 0.15 1.14; In -1.03 -1.84 0.45; In 0.47 2.20 0.55; In 1.49 -0.01 -1.85; O -2.45 -0.46 1.02; O 1.92 1.86 -0.96; O 0.41 -2.80 -0.75; In 1.63 -1.06 2.42; In -1.97 -0.54 -2.53; O -1.45 2.80 -0.84; O 0.30 -2.77 1.97; O -2.47 -2.12 -1.15; O 3.30 -0.68 -0.75", "imaginary_wavenumber_cm⁻¹": 409, "over_the_lowest_site_eV": {"r²SCAN": 1.22, "HSE06": 1.27, "DD-PBE0": 1.28, "HISS": 1.39, "HSE06, relaxed": 1.26}, "prefactor_from_r²SCAN's_lowest_site_THz": {"100 °C": 240.0, "200 °C": 130.0, "300 °C": 93.0, "400 °C": 73.0}, "share_of_the_network's_resistance_in_r²SCAN": {"100 °C": "97%", "400 °C": "72%"}, "sets_the_barrier_in": ["r²SCAN", "HSE06", "DD-PBE0", "HSE06, relaxed"]}, {"step": "the proton turns on its O", "top": "a shallow minimum, from which the path falls with no saddle", "sites": ["In3"], "H_moves_Å": 1.3, "film's_change": {"furthest_move": "In by 0.42 Å", "bonds_broken": "1 In–O"}, "hydrogen": [{"nearest_O_Å": 0.984, "next_O_Å": 1.67, "between_those_O_Å": 2.61, "nearest_O's_metals": "In at 2.08 Å (5 O), In at 2.17 Å (6 O)", "Bader_charge_e": 0.57}], "atoms_within_3.5_Å_of_the_moving_H_xyz": "H 0.00 0.00 0.00; O 0.33 0.38 0.85; O -0.83 -0.07 -1.44; In -1.45 -1.74 -0.10; In -0.01 2.34 -0.04; In 1.01 0.08 -2.32; In 1.30 -1.02 2.05; O 1.49 1.96 -1.47; O -2.84 -0.37 0.57; O 0.02 -2.72 -1.24; O -0.10 -2.62 1.48; O 2.87 -0.58 -1.22", "over_the_lowest_site_eV": {"r²SCAN": 0.99, "HSE06": 1.01, "DD-PBE0": 1.02, "HISS": 1.09, "HSE06, relaxed": 1.0}, "share_of_the_network's_resistance_in_r²SCAN": {"100 °C": "2%", "400 °C": "5%"}}, {"step": "the proton turns on its O", "top": "a saddle", "sites": ["In3"], "H_moves_Å": 2.54, "film's_change": {"furthest_move": "O by 0.59 Å", "move_over_0.5_Å": "1 O"}, "hydrogen": [{"nearest_O_Å": 0.966, "next_O_Å": 2.44, "between_those_O_Å": 3.08, "nearest_O's_metals": "In at 2.11 Å (5 O), In at 2.18 Å (6 O)", "Bader_charge_e": 0.57}], "atoms_within_3.5_Å_of_the_moving_H_xyz": "H 0.00 0.00 0.00; O 0.75 0.31 0.52; O -0.74 1.02 -2.08; In -1.65 1.82 -0.50; In 1.76 -1.59 0.83; In 0.66 1.84 1.97; O 2.08 -1.31 -1.32; O 0.01 -2.81 0.25; O -2.30 -1.35 -1.45; In 0.96 0.09 -2.92; O -2.98 0.82 0.61; O -0.75 3.08 0.89; O -0.74 1.03 3.19; O 2.35 1.51 -2.08", "imaginary_wavenumber_cm⁻¹": 309, "over_the_lowest_site_eV": {"r²SCAN": 0.98, "HSE06": 1.01, "DD-PBE0": 1.01, "HISS": 1.05, "HSE06, relaxed": 1.0}, "prefactor_from_r²SCAN's_lowest_site_THz": {"100 °C": 21.0, "200 °C": 23.0, "300 °C": 25.0, "400 °C": 28.0}, "share_of_the_network's_resistance_in_r²SCAN": {"100 °C": "1%", "400 °C": "3%"}}, {"step": "the proton moves to another O", "top": "a saddle", "sites": ["In3", "In3"], "H_moves_Å": 1.49, "film's_change": {"furthest_move": "In by 0.56 Å", "move_over_0.5_Å": "1 In", "bonds_broken": "1 In–O"}, "hydrogen": [{"nearest_O_Å": 1.244, "next_O_Å": 1.25, "between_those_O_Å": 2.4, "nearest_O's_metals": "In at 2.16 Å (6 O), In at 2.16 Å (5 O), In at 2.24 Å (5 O)", "Bader_charge_e": 0.6}], "atoms_within_3.5_Å_of_the_moving_H_xyz": "H 0.00 0.00 0.00; O -0.19 0.50 1.12; O 0.68 -0.01 -1.05; In 1.32 1.67 0.12; In -0.80 1.12 -2.27; In 0.18 -1.36 2.31; O -2.45 0.45 -1.31; O -1.37 -2.19 1.16; O 1.47 -2.25 0.92; O -0.15 2.74 -1.00; In 2.08 -1.77 -1.08; In -1.91 1.18 2.24; O 2.86 1.22 1.32", "imaginary_wavenumber_cm⁻¹": 1228, "over_the_lowest_site_eV": {"r²SCAN": 1.07, "HSE06": 1.25, "DD-PBE0": 1.25, "HISS": 1.53, "HSE06, relaxed": 1.23}, "prefactor_from_r²SCAN's_lowest_site_THz": {"100 °C": 5800.0, "200 °C": 1700.0, "300 °C": 930.0, "400 °C": 630.0}, "share_of_the_network's_resistance_in_r²SCAN": {"100 °C": "0%", "400 °C": "1%"}, "sets_the_barrier_in": ["HISS"]}], "long-range_barrier_eV": {"r²SCAN": 1.22, "HSE06": 1.27, "DD-PBE0": 1.28, "HISS": 1.53, "HSE06, relaxed": 1.26}, "its_range_across_methods": {"eV": 0.31, "percent_of_their_mean": 23}, "that_barrier_plus_the_lowest_site's_formation_energy_eV": {"r²SCAN": -0.54, "HSE06": -0.48, "DD-PBE0": -0.19, "HISS": 0.03, "HSE06, relaxed": -0.43}, "level_(+1/−1)_between_the_lowest_forms,_with_H⁻_alone_at_−1,_from_the_conduction_edge_eV": {"r²SCAN": 1.64, "HSE06": 1.56, "DD-PBE0": 1.28, "HISS": 1.18, "HSE06, relaxed": 1.5}, "that_level_with_the_lower_of_H⁻_and_a_hydroxyl_beside_two_trapped_electrons_eV": {"r²SCAN": 1.38, "HSE06": 1.35, "DD-PBE0": 1.07, "HISS": 1.05, "HSE06, relaxed": 1.3}, "methods_agree_on_that_one's_sign": true, "note_on_it": "In r²SCAN it rests on a shallow trap, whose electrons the band may take in a larger cell.", "diffusivity": {"100 °C": {"log10_of_D_in_cm²/s": {"r²SCAN": -16.4, "HSE06": -17.1, "DD-PBE0": -17.1, "HISS": -19.2, "HSE06, relaxed": -16.9}, "range_in_decades": 2.9, "log10_of_D_at_the_edge": "the same", "proton's_over_deuteron's_in_r²SCAN": 2.5}, "200 °C": {"log10_of_D_in_cm²/s": {"r²SCAN": -13.2, "HSE06": -13.7, "DD-PBE0": -13.8, "HISS": -15.4, "HSE06, relaxed": -13.6}, "range_in_decades": 2.3, "log10_of_D_at_the_edge": "the same", "proton's_over_deuteron's_in_r²SCAN": 2.0}, "300 °C": {"log10_of_D_in_cm²/s": {"r²SCAN": -11.1, "HSE06": -11.5, "DD-PBE0": -11.6, "HISS": -12.9, "HSE06, relaxed": -11.4}, "range_in_decades": 1.9, "log10_of_D_at_the_edge": "the same", "proton's_over_deuteron's_in_r²SCAN": 1.7}, "400 °C": {"log10_of_D_in_cm²/s": {"r²SCAN": -9.6, "HSE06": -10.0, "DD-PBE0": -10.0, "HISS": -11.1, "HSE06, relaxed": -9.9}, "range_in_decades": 1.5, "log10_of_D_at_the_edge": "the same", "proton's_over_deuteron's_in_r²SCAN": 1.5}}, "Arrhenius_fit_of_D": {"activation_energy_eV": {"r²SCAN": 1.13, "HSE06": 1.18, "DD-PBE0": 1.19, "HISS": 1.35, "HSE06, relaxed": 1.17}, "log10_of_D0_in_cm²/s": {"r²SCAN": -1.1, "HSE06": -1.1, "DD-PBE0": -1.1, "HISS": -1.0, "HSE06, relaxed": -1.1}}, "notes": ["The defect was undone at 38 minima of charge +1, and the film gained under 0.05 eV at each."], "run_times": ["rough r²SCAN relaxations of a search, in our DFT code, 44 runs (155 atoms): 34 to 319 s each on 4 vCPUs (AMD EPYC, Intel Xeon).", "rough r²SCAN searches for saddles, from guesses or nudged elastic bands, with their descents, in our DFT code, 362 runs (156 atoms): 116 to 3,056 s each on 4 vCPUs (AMD EPYC, Intel Xeon).", "rough r²SCAN nudged elastic bands with twice the images, and their saddles and descents, in our DFT code, 3 runs (156 atoms): 266 to 1,525 s each on 8 vCPUs (AMD EPYC, Intel Xeon).", "r²SCAN relaxation and single point, in our DFT code, 4 runs (156 atoms): 212 to 347 s each on 8 vCPUs (AMD EPYC, Intel Xeon).", "single points in HSE06, DD-PBE0, HISS, with the search for lower states, in our DFT code, 20 runs (156 atoms): 35 to 54 s each on one H100.", "HSE06 relaxation and single point, in our DFT code, 4 runs (156 atoms): 24 to 28 s each on one H100.", "the whole cell's rough r²SCAN force constants, by finite differences, in our DFT code, 11 runs (156 atoms): 1,694 to 6,684 s each on 16 vCPUs (AMD EPYC, Intel Xeon).", "r²SCAN saddle search and single point, in our DFT code, 16 runs (156 atoms): 162 to 463 s each on 8 vCPUs (AMD EPYC, Intel Xeon).", "HSE06 saddle search and single point, in our DFT code, 15 runs (156 atoms): 27 to 88 s each on one H100.", "HSE06 saddle search and single point, in our DFT code (156 atoms): 1,734 s on 16 vCPUs (Intel Xeon).", "the whole cell's rough r²SCAN force constants, by finite differences, in our DFT code, 8 runs (156 atoms): 121 to 153 s each on one H100.", "the molecule H₂ in each method, in our DFT code (2 atoms): 97 s on 8 vCPUs (AMD EPYC)."]}